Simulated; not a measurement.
{"title": "H₂O breaking the last Si–Si back bond of (*Si)Si(OH)₃, on Si(111), with one H on each top Si atom (after 2 H₂O)", "sort": "cleavage of the last back bond", "process": "chemical etching, by neutral molecules or atoms in a vacuum, with no ions, light or solvent", "equation": "(*Si)Si(OH)₃ + H₂O(g) → *SiH + Si(OH)₄(g)", "notation": "A star marks an atom that is bound to the rest of the solid, a dot a dangling bond, and (g) one molecule or atom in the gas.", "surface": "Si(111), with one H on each top Si atom. On the reacting Si atom, OH took the place of H. The surface had already been through (*Si)₃Si(OH) + H₂O(g) → (*Si)₂Si(OH)₂ + *SiH. Then came (*Si)₂Si(OH)₂ + H₂O(g) → (*Si)Si(OH)₃ + *SiH. Each earlier step gave the lowest such product that a search found, whatever its barrier.", "molecules": ["H₂O, water"], "series": [{"series": "A molecule breaks one of a surface atom's bonds (the proton's relay: none; the surface: Si(111), with one H on each top Si atom; the site: 1; the bond: to *Si (a back bond); the atom's end groups: (OH)₃; the atom's bonds to the solid: 1; the earlier steps: 2 × H₂O)", "what_changes": "the etchant", "here": "H₂O"}, {"series": "A molecule breaks one of a surface atom's bonds (the etchant: H₂O; the surface: Si(111), with one H on each top Si atom; the site: 1; the bond: to *Si (a back bond); the atom's end groups: (OH)₃; the atom's bonds to the solid: 1; the earlier steps: 2 × H₂O)", "what_changes": "the proton's relay", "here": "none"}, {"series": "A molecule breaks one of a surface atom's bonds (the etchant: H₂O; the proton's relay: none; the atom's end groups: (OH)₃; the atom's bonds to the solid: 1; the earlier steps: 2 × H₂O; the kind of bond: one to the solid)", "what_changes": "the surface and its site", "here": "Si(111), with one H on each top Si atom; site 1; (*Si)Si(OH)₃; bond to *Si (a back bond)"}, {"series": "A molecule breaks one of a surface atom's bonds (the etchant: H₂O; the proton's relay: none; the surface: Si(111), with one H on each top Si atom; the site: 1; the atom's end groups at first: (OH); the kind of bond: one to the solid; the earlier steps' gas: H₂O)", "what_changes": "the number of earlier steps on that atom", "here": "2, (*Si)Si(OH)₃, bond to *Si (a back bond)"}], "method": {"slab": "The slab was cut from the bulk crystal, with 3 bilayers and an H-capped back. The lowest bilayer and its H are held. For this record DFT relaxed all but the 27 held atoms of the slab's 79 (Si₅₄H₂₂O₃), in a periodic cell of 11.53 by 11.53 Å at 120° (1.15 nm²) that is 27.5 Å high. The cell's sides and the held atoms' places were set beforehand, with our DFT code, another plane-wave PAW code.", "dft": "Plane-wave PAW DFT in VASP 6.6.1, with a cutoff of 500 eV, a 2×2 mesh of k-points shifted from Γ by 0.5 and 0.5 of a step, Gaussian smearing of 0.01 eV and a dipole correction. Each gas is one molecule in a box, at the same cutoff. The PAW datasets are VASP's H_GW, O_GW_new and Si, whose projectors are applied in real space on slabs. Structures were converged on r²SCAN+rVV10's own forces, to 0.03 eV/Å unless a doubt says otherwise, by our optimiser, in which a learned potential only chooses the next point. Each energy is then a single point from a fresh start, with its total moment held at a whole number. Where a closed shell on a slab had orbitals that polarise easily, or a narrow gap, a start with opposed moments was tried too, and a triplet if that won, if the gap was narrow or, in r²SCAN+rVV10, if one atom had filled and empty levels close together. A molecule with a small gap was tried at other total moments. Other methods began from r²SCAN+rVV10's moments, and on a slab kept an open shell's total. The lowest state is given, and that search can miss a lower one. The values in HSE06-D3(BJ), rev-vdW-DF2 and RPBE are such single points on r²SCAN+rVV10's structures, and not those methods' own minima or saddles. RPBE has no dispersion term, so can put a state that dispersion binds, as it does a large adsorbed molecule, far too high. Short launches in RPBE start each run, seed its spins, and print the charges of r²SCAN+rVV10's orbitals, which they then hold still. Their energies and forces, of which VASP can warn, aren't used. HSE06's exact exchange is on VASP's coarser grid (PRECFOCK = Fast), which by an estimate puts about 1% of such cases off by 0.02 to 0.05 eV, or over 10% of a small value.", "search": "Paths were searched with the potential PET-MAD (PET-MAD-S 1.6, learned from r²SCAN without spin), with D3(BJ) added. From 1 choice of reacting atoms it relaxed 98 poses with the bonds half made, tried to climb from 7 of them to saddles, and drove the bonds from 10 other starts, and found 7 paths, repeats included. 2 of the lowest paths were then tried in DFT. The record gives one that runs downhill from the gas if there is one, and otherwise the lowest, preferring those without side reactions. Each saddle has a negative curvature in DFT, and was followed down on both sides. A lower path, or another reaction altogether, may exist. Any barrier between the gas and the path's start wasn't searched for in DFT. Beside those counts, a second search from 23 new starts, with another learned potential, offered DFT no further path. The lowest product was also sought by a second search, from new starts.", "clusters": "A value “on a cluster” is the slab's in HSE06-D3(BJ), plus the named method's less HSE06-D3(BJ)'s on H14O4Si5, which is cut from each structure around the reacting atoms, with H on its 7 cut bonds. A gas is its own cluster. Those runs are PySCF's, all-electron and scalar-relativistic (X2C), with density fitting and no counterpoise correction. The functionals are in x2c-TZVPPall with added diffuse functions, and the VV10 and rVV10 terms are evaluated on densities that were converged without them. CCSD(T) is on restricted Hartree–Fock orbitals in x2c-TZVPPall, with a frozen core, and without the empty natural orbitals that MP2 and HSE06 hardly fill. MP2 adds those orbitals and the step to x2c-QZVPPall with diffuse functions, without extrapolating. Whatever the cluster leaves out, such as most of a molecule's binding by dispersion, stays the hybrid's. As a test of the cut, the change from r²SCAN+rVV10 to HSE06-D3(BJ) in the barrier differs by 0.06 eV between cluster and slab, or 4% of that value. In six steps of deposition, ωB97M-V's values on a cluster lay a mean 0.07 eV (6%) from its values on the whole slab in our DFT code, mostly binding more, and 0.19 eV (25%) for one adsorption.", "zero_point_terms": "They are harmonic, from the vibrations of 16 atoms at and around the reacting bonds, with all the others held. DFT's are from central differences of 0.03 Å, which soften the turning of an X–H, so that a free H₂'s or HF's reads up to about 200i cm⁻¹. "}, "known_errors": ["Where 17 saddles from the same search were set against experiments, mostly for small molecules on silicon and metals, r²SCAN+rVV10's energy from the gas was off by 0.38 eV on average (70% of their mean size), and too low in 16. Against seven measured activation energies of eliminations from silanes, halodisilanes and germanes in the gas, r²SCAN+rVV10 with zero-point terms was off by 0.18 eV on average (8%), and missed our mark on the changes between like reactions (0.28 eV off, or about 100% of their mean size). On those molecules ωB97M-V (7%) and CCSD(T) (5%) met our marks. The highest step of one atom's removal didn't predict the measured activation energies of eight whole etches of Si and SiO₂, and missed our mark. Three of those, all by halogens or their atoms, had a stage for which no path to a stable product was found, and the other five were off by 0.8 eV on average (about 80%). These checks, and any counts of repeated searches, are from calculations in our DFT code, another code. The quickest 26 of 28 steps that were searched afresh in both codes had the same sort of outcome, though in one a search found only a part of the path. Their r²SCAN+rVV10 barriers and other energies differed by a mean 0.018 eV (under 2%), and by at most 0.05 eV but for two reaction energies (0.13 and 0.28 eV), whose searches probably found different products. The other 2 weren't compared.", "In a random 44 steps with a whole barrier, a harder search from another seed moved that by a mean 0.04 eV (3%), and lowered no highest saddle by over 0.05 eV, but in two it found only a barrier 0.3 or 0.5 eV (5 or 48%) higher. Of eight with a partial or stray path, it lowered one by 1.05 eV (75% of those barriers' mean). Of 11 with no barrier, it gave a saddle in one. ", "Energies are electronic ones, extrapolated to no smearing, with no zero-point, thermal or entropy terms and no spin–orbit coupling. They hold for this slab and coverage, and the slab's size wasn't varied for this case.", "A surface that earlier steps prepared may not be in its lowest form. ", "The earlier steps leave the group in a pit, where its neighbours' new atoms can press on it, and its leaving relieves that strain. "], "reacting_bonds": {"mechanism_searched": "The reacting Si atom gains OH, and the Si atom from which it parts gains H.", "site_and_mechanism": "directly", "bonds_to_form": ["Si46–O80", "Si43–H81"], "bonds_to_break": ["O80–H81", "Si46–Si43"]}, "outcome": "Two saddles were found on the path.", "values": [{"quantity": "barrier", "definition": "The energy of saddle 1 less that of the adsorbed complex. It's the path's largest rise from a minimum to a later saddle. The path itself starts 0.05 eV above the latter, and no barrier between those two was calculated.", "eV": {"r²SCAN+rVV10": 1.39, "CCSD(T) on a cluster": 1.51, "HSE06-D3(BJ)": 1.39, "rev-vdW-DF2": 1.37, "RPBE": 1.44, "ωB97M-V on a cluster": 1.4}, "agreement": "The slab's 3 methods with dispersion span 0.02 eV, or 1% of r²SCAN+rVV10's value.", "zero_point_term_to_add_eV": {"r²SCAN+rVV10": 0.01}}, {"quantity": "saddle's energy from the gas", "definition": "The energy of saddle 1 less that of the reactants apart. It's negative where the saddle lies below the gas's level.", "eV": {"r²SCAN+rVV10": 0.87, "CCSD(T) on a cluster": 1.06, "HSE06-D3(BJ)": 0.92, "rev-vdW-DF2": 0.88, "RPBE": 1.23, "ωB97M-V on a cluster": 0.94}, "agreement": "The slab's 3 methods with dispersion agree on the sign, and span 0.05 eV, or 6% of r²SCAN+rVV10's value. RPBE, without dispersion, has the same sign as r²SCAN+rVV10.", "zero_point_term_to_add_eV": {"r²SCAN+rVV10": 0.12}}, {"quantity": "reverse barrier", "definition": "The energy of saddle 1 less that of the path's end. It's the largest such rise on the way back from the path's end.", "eV": {"r²SCAN+rVV10": 2.72, "CCSD(T) on a cluster": 2.97, "HSE06-D3(BJ)": 2.63, "rev-vdW-DF2": 2.52, "RPBE": 2.81, "ωB97M-V on a cluster": 2.86}, "agreement": "The slab's 3 methods with dispersion span 0.20 eV, or 7% of r²SCAN+rVV10's value.", "zero_point_term_to_add_eV": {"r²SCAN+rVV10": 0.11}}, {"quantity": "adsorption energy", "definition": "The energy of the adsorbed complex less that of the reactants apart. It's negative where the gas binds, before it reacts. Only places near the reacting sites were searched.", "eV": {"r²SCAN+rVV10": -0.52, "CCSD(T) on a cluster": -0.44, "HSE06-D3(BJ)": -0.47, "rev-vdW-DF2": -0.48, "RPBE": -0.21, "ωB97M-V on a cluster": -0.47}, "agreement": "The slab's 3 methods with dispersion agree on the sign, and span 0.05 eV, or 10% of r²SCAN+rVV10's value. RPBE, without dispersion, has the same sign as r²SCAN+rVV10.", "zero_point_term_to_add_eV": {"r²SCAN+rVV10": 0.11}}, {"quantity": "reaction energy", "definition": "The energy of the products apart less that of the reactants apart. It's negative where the step releases energy. The surface after was relaxed from this path's end, and may not be in its lowest form.", "eV": {"r²SCAN+rVV10": -1.39, "CCSD(T) on a cluster": -1.44, "HSE06-D3(BJ)": -1.22, "rev-vdW-DF2": -1.2, "RPBE": -1.84, "ωB97M-V on a cluster": -1.45}, "agreement": "The slab's 3 methods with dispersion agree on the sign, and span 0.19 eV, or 14% of r²SCAN+rVV10's value. RPBE, without dispersion, has the same sign as r²SCAN+rVV10.", "zero_point_term_to_add_eV": {"r²SCAN+rVV10": 0.0}}, {"quantity": "reaction energy before anything leaves", "definition": "The energy of the path's end less that of the reactants apart.", "eV": {"r²SCAN+rVV10": -1.84, "CCSD(T) on a cluster": -1.9, "HSE06-D3(BJ)": -1.71, "rev-vdW-DF2": -1.64, "RPBE": -1.58, "ωB97M-V on a cluster": -1.92}, "agreement": "The slab's 3 methods with dispersion agree on the sign, and span 0.20 eV, or 11% of r²SCAN+rVV10's value. RPBE, without dispersion, has the same sign as r²SCAN+rVV10.", "zero_point_term_to_add_eV": {"r²SCAN+rVV10": 0.0}}, {"quantity": "desorption energy of what leaves", "definition": "The energy of the products apart less that of the path's end. It includes the surface's relaxation afterwards, and no barrier to it was searched for.", "eV": {"r²SCAN+rVV10": 0.45, "CCSD(T) on a cluster": 0.46, "HSE06-D3(BJ)": 0.5, "rev-vdW-DF2": 0.44, "RPBE": -0.26, "ωB97M-V on a cluster": 0.48}, "agreement": "The slab's 3 methods with dispersion agree on the sign, and span 0.06 eV, or 13% of r²SCAN+rVV10's value. RPBE, without dispersion, has the opposite sign to r²SCAN+rVV10.", "zero_point_term_to_add_eV": {"r²SCAN+rVV10": -0.01}}], "rate_constants": {"about": "log₁₀ of rates in s⁻¹ over one saddle at one site, by harmonic transition-state theory. Each takes its method's energies, and r²SCAN+rVV10's quantum vibrations of the atoms that the zero-point terms cover, with those under 50 cm⁻¹ raised to that. The spread is that of the methods with dispersion. It isn't the whole error, since tunnelling, other paths, anharmonic motion and the other atoms' entropy are left out. None is given where a barrier is too low for the theory, or from a molecule that the method binds by under 3kT. They haven't been checked against measurements, and aren't rates of growth or etching.", "tables": [{"of": "From the gas over saddle 1. It's for a free site and an ideal gas at 1 Torr, and holds while adsorbed molecules mostly desorb again. None is given where they would mostly fill the site.", "rates": [{"celsius": 25, "log10_per_second": {"r²SCAN+rVV10": -14.5, "CCSD(T) on a cluster": -17.8, "HSE06-D3(BJ)": -15.3, "rev-vdW-DF2": -14.7, "RPBE": -20.6, "ωB97M-V on a cluster": -15.6}, "spread_in_decades": 3.3}, {"celsius": 250, "log10_per_second": {"r²SCAN+rVV10": -7.8, "CCSD(T) on a cluster": -9.6, "HSE06-D3(BJ)": -8.2, "rev-vdW-DF2": -7.9, "RPBE": -11.2, "ωB97M-V on a cluster": -8.4}, "spread_in_decades": 1.8}, {"celsius": 600, "log10_per_second": {"r²SCAN+rVV10": -4.1, "CCSD(T) on a cluster": -5.2, "HSE06-D3(BJ)": -4.4, "rev-vdW-DF2": -4.2, "RPBE": -6.2, "ωB97M-V on a cluster": -4.5}, "spread_in_decades": 1.1}]}, {"of": "From the adsorbed complex over saddle 1. The molecule can desorb instead, so this doesn't rank gases by how readily they react.", "rates": [{"celsius": 25, "log10_per_second": {"r²SCAN+rVV10": -11.8, "CCSD(T) on a cluster": -13.8, "HSE06-D3(BJ)": -11.9, "rev-vdW-DF2": -11.4, "RPBE": -12.6, "ωB97M-V on a cluster": -12.0}, "spread_in_decades": 2.4}, {"celsius": 250, "log10_per_second": {"r²SCAN+rVV10": -1.9, "CCSD(T) on a cluster": -3.0, "HSE06-D3(BJ)": -1.9, "rev-vdW-DF2": -1.6, "RPBE": null, "ωB97M-V on a cluster": -2.0}, "spread_in_decades": 1.4}, {"celsius": 600, "log10_per_second": {"r²SCAN+rVV10": 3.4, "CCSD(T) on a cluster": 2.7, "HSE06-D3(BJ)": 3.3, "rev-vdW-DF2": 3.5, "RPBE": null, "ωB97M-V on a cluster": 3.3}, "spread_in_decades": 0.8}]}, {"of": "Backwards from the path's end over saddle 1. The molecule can desorb instead, so this doesn't rank gases by how readily they react.", "rates": [{"celsius": 25, "log10_per_second": {"r²SCAN+rVV10": -36.8, "CCSD(T) on a cluster": -41.0, "HSE06-D3(BJ)": -35.4, "rev-vdW-DF2": -33.5, "RPBE": null, "ωB97M-V on a cluster": -39.2}, "spread_in_decades": 7.5}, {"celsius": 250, "log10_per_second": {"r²SCAN+rVV10": -16.5, "CCSD(T) on a cluster": -18.9, "HSE06-D3(BJ)": -15.7, "rev-vdW-DF2": -14.6, "RPBE": null, "ωB97M-V on a cluster": -17.9}, "spread_in_decades": 4.3}, {"celsius": 600, "log10_per_second": {"r²SCAN+rVV10": -5.9, "CCSD(T) on a cluster": -7.3, "HSE06-D3(BJ)": -5.4, "rev-vdW-DF2": -4.7, "RPBE": null, "ωB97M-V on a cluster": -6.7}, "spread_in_decades": 2.6}]}]}, "notes": ["A separate search over sites and conformers found no product of this equation alone that lies more than 0.05 eV below this path's."], "states": {"about": "All of these are r²SCAN+rVV10's, unless a key names another method. An atom's number is its place in the cell, and a bonded neighbour is any atom within about 1.3 times the sum of the covalent radii, which at a saddle can be a mere contact. Energies count from the surface before the step, with any arriving gas far away. An imaginary wavenumber is from DFT's curvature along a direction that the optimiser's model gave, so its size is roughly a lower limit. Stiff vibrations are the harmonic ones above 1300 cm⁻¹, of the atoms around the reacting bonds alone. A slab's gap and edges are those of the whole thin slab at its k-points, surface states and underside included, so they aren't the material's own. Those points omit Γ, so they can overstate even the slab's gap, and serve only to compare states. Where a molecule has no bound empty level, its LUMO is a state of its box. The dipole is the whole cell's, and is positive where its positive end is on top. Bader's charges are left out where their basins were doubtful, and on a slab with covalent bonds between like atoms, where their signs can mislead. Hirshfeld's are on another scale, and are usually several times smaller. ", "in_order": [{"state": "the surface before the step", "is": "a minimum", "lengths_Å": {"Si46–Si43": 2.39}, "stiff_vibrations_per_cm": [2088, 2137, 3749, 3803, 3815], "bonded_neighbours_Å": {"Si43": "Si52 2.34, Si47 2.35, Si46 2.39, Si28 2.46", "Si46": "O77 1.64, O74 1.64, O72 1.64, Si43 2.39"}, "hirshfeld_charges_e": {"Si43": 0.02, "Si46": 0.42}, "gap_eV": {"r²SCAN+rVV10": 1.5, "HSE06-D3(BJ)": 1.93}, "band_edges_from_the_vacuum_eV": {"r²SCAN+rVV10": {"highest_filled": -4.86, "lowest_empty": -3.36}, "HSE06-D3(BJ)": {"highest_filled": -5.13, "lowest_empty": -3.2}}, "dipole_e_Å": 0.15}, {"state": "the arriving gas", "is": "a molecule of H₂O", "lengths_Å": {"O80–H81": 0.96}, "stiff_vibrations_per_cm": [1629, 3778, 3882], "bonded_neighbours_Å": {"O80": "H81 0.96, H82 0.96", "H81": "O80 0.96"}, "hirshfeld_charges_e": {"O80": -0.31, "H81": 0.15}, "homo_lumo_gap_eV": {"r²SCAN+rVV10": 7.19, "HSE06-D3(BJ)": 7.95}}, {"state": "the adsorbed complex", "is": "a minimum off the path, the lowest that was found with the gas whole, which may lie at another site", "energy_eV": -0.52, "lengths_Å": {"O80–H81": 0.96, "O80–H79": 1.76, "H82–O72": 2.01}, "stiff_vibrations_per_cm": [1632, 2082, 2156, 3342, 3644, 3756, 3798, 3822], "bonded_neighbours_Å": {"O72": "H73 0.96, Si46 1.66", "H79": "O77 0.98", "O80": "H81 0.96, H82 0.97", "H81": "O80 0.96", "H82": "O80 0.97"}, "hirshfeld_charges_e": {"O72": -0.28, "H79": 0.11, "O80": -0.25, "H81": 0.16, "H82": 0.13}, "gap_eV": {"r²SCAN+rVV10": 1.5, "HSE06-D3(BJ)": 1.93}, "dipole_e_Å": 0.1}, {"state": "the path's start", "is": "a minimum", "energy_eV": -0.47, "lengths_Å": {"Si46–O80": 3.44, "Si43–H81": 4.6, "O80–H81": 0.97, "Si46–Si43": 2.39}}, {"state": "saddle 1", "is": "a saddle", "energy_eV": 0.87, "lengths_Å": {"Si46–O80": 1.83, "Si43–H81": 3.61, "O80–H81": 0.99, "Si46–Si43": 3.27}, "angles_deg": {"H81–O80–Si46": 118, "Si43–Si46–O80": 77, "O80–H81–Si43": 68, "Si46–Si43–H81": 41}, "stiff_vibrations_per_cm": [1578, 1913, 2060, 2914, 3268, 3727, 3815, 3833], "bonded_neighbours_Å": {"Si43": "Si52 2.34, Si47 2.34, Si28 2.42", "Si46": "O77 1.63, O74 1.63, O72 1.63, O80 1.83", "O80": "H81 0.99, H82 1.01, Si46 1.83", "H81": "O80 0.99"}, "hirshfeld_charges_e": {"Si43": -0.07, "Si46": 0.56, "O80": -0.13, "H81": 0.15}, "gap_eV": {"r²SCAN+rVV10": 1.29, "HSE06-D3(BJ)": 1.69}, "dipole_e_Å": 0.41}, {"state": "intermediate 1", "is": "a minimum", "energy_eV": 0.05, "lengths_Å": {"Si46–O80": 1.76, "Si43–H81": 4.18, "O80–H81": 1.01, "Si46–Si43": 4.23}}, {"state": "saddle 2", "is": "a saddle", "energy_eV": 0.25, "lengths_Å": {"Si46–O80": 1.77, "Si43–H81": 3.25, "O80–H81": 0.99, "Si46–Si43": 4.07}, "angles_deg": {"H81–O80–Si46": 113, "Si43–Si46–O80": 59, "O80–H81–Si43": 97, "Si46–Si43–H81": 35}, "stiff_vibrations_per_cm": [1609, 1865, 2126, 2904, 2989, 3279, 3771, 3856], "bonded_neighbours_Å": {"Si43": "Si52 2.33, Si47 2.34, Si28 2.35", "Si46": "O74 1.59, O72 1.60, O77 1.61, O80 1.77", "O80": "H81 0.99, H82 1.01, Si46 1.77", "H81": "O80 0.99"}, "hirshfeld_charges_e": {"Si43": -0.09, "Si46": 0.61, "O80": -0.11, "H81": 0.15}, "gap_eV": {"r²SCAN+rVV10": 1.18, "HSE06-D3(BJ)": 1.57}, "dipole_e_Å": 0.56}, {"state": "the path's end", "is": "a minimum", "energy_eV": -1.84, "lengths_Å": {"Si46–O80": 1.63, "Si43–H81": 1.47, "O80–H81": 2.82, "Si46–Si43": 4.46}, "stiff_vibrations_per_cm": [2101, 2167, 2297, 3785, 3788, 3831, 3857], "bonded_neighbours_Å": {"Si43": "H81 1.47, Si52 2.32, Si47 2.32, Si28 2.35", "Si46": "O77 1.63, O74 1.63, O72 1.63, O80 1.63", "O80": "H82 0.96, Si46 1.63", "H81": "Si43 1.47"}, "hirshfeld_charges_e": {"Si43": 0.06, "Si46": 0.55, "O80": -0.28, "H81": -0.07}, "gap_eV": {"r²SCAN+rVV10": 1.5, "HSE06-D3(BJ)": 1.93}, "dipole_e_Å": 0.06}, {"state": "the surface after the step", "is": "a minimum", "lengths_Å": {"Si43–H81": 1.47}, "stiff_vibrations_per_cm": [2144, 2147, 2272], "bonded_neighbours_Å": {"Si43": "H81 1.47, Si52 2.32, Si47 2.32, Si28 2.35", "H81": "Si43 1.47"}, "hirshfeld_charges_e": {"Si43": 0.06, "H81": -0.07}, "gap_eV": {"r²SCAN+rVV10": 1.5, "HSE06-D3(BJ)": 1.93}, "band_edges_from_the_vacuum_eV": {"r²SCAN+rVV10": {"highest_filled": -5.07, "lowest_empty": -3.58}, "HSE06-D3(BJ)": {"highest_filled": -5.3, "lowest_empty": -3.38}}, "dipole_e_Å": 0.0}, {"state": "the leaving gas", "is": "a molecule of SiH₄O₄", "lengths_Å": {"Si46–O80": 1.63}, "stiff_vibrations_per_cm": [3855, 3856, 3859, 3861], "bonded_neighbours_Å": {"Si46": "O80 1.63, O74 1.63, O72 1.63, O77 1.63", "O80": "H82 0.96, Si46 1.63"}, "hirshfeld_charges_e": {"Si46": 0.55, "O80": -0.31}, "homo_lumo_gap_eV": {"r²SCAN+rVV10": 7.22, "HSE06-D3(BJ)": 7.94}}]}, "structures": {"about": "Positions in Å of the reacting groups and the atoms that hold them, with the vacuum along +z. The minima and saddles are r²SCAN+rVV10's. The slab is periodic in its plane, so two bonded atoms may be printed a cell apart.", "the path's start": "Si28 1.99 5.51 11.59; Si43 1.84 5.59 14.05; Si46 2.89 5.13 16.15; Si47 1.82 7.88 14.56; Si52 -0.14 4.46 14.54; O72 1.72 5.47 17.23; H73 1.28 4.69 17.62; O74 4.11 6.19 16.41; H76 4.09 6.60 17.28; O77 3.35 3.59 16.53; H79 4.16 3.24 16.14; O80 1.06 2.95 18.10; H81 1.87 2.71 17.63; H82 0.36 2.44 17.69", "saddle 1": "Si28 1.95 5.52 11.59; Si43 2.03 5.44 14.00; Si46 3.16 4.79 17.00; Si47 1.88 7.73 14.50; Si52 -0.08 4.51 14.40; O72 2.31 5.44 18.23; H73 1.66 4.89 18.68; O74 4.07 6.05 16.54; H76 3.60 6.90 16.52; O77 4.25 3.60 17.19; H79 5.17 3.87 17.10; O80 1.88 3.51 16.74; H81 2.15 2.66 16.30; H82 1.02 3.83 16.33", "saddle 2": "Si28 1.94 5.56 11.49; Si43 2.11 5.52 13.83; Si46 3.62 4.48 17.46; Si47 1.85 7.75 14.47; Si52 0.11 4.49 14.43; O72 3.10 4.72 18.96; H73 3.32 4.09 19.64; O74 3.71 5.84 16.65; H76 3.41 5.80 15.70; O77 4.85 3.44 17.42; H79 5.53 3.52 16.75; O80 2.33 3.52 16.71; H81 2.63 3.06 15.89; H82 1.46 3.97 16.46", "the path's end": "Si28 1.91 5.55 11.42; Si43 1.82 5.60 13.76; Si46 3.78 4.43 17.59; Si47 1.91 7.79 14.51; Si52 -0.04 4.44 14.54; O72 3.46 4.27 19.18; H73 4.20 4.40 19.79; O74 3.87 5.96 17.04; H76 3.05 6.46 16.95; O77 5.23 3.75 17.30; H79 5.77 4.13 16.60; O80 2.52 3.72 16.83; H81 2.99 4.92 14.32; H82 2.13 2.96 17.27"}, "run_times": ["relaxations with the learned potential PET-MAD and D3(BJ), 2 runs (73 to 79 atoms): 47 to 337 s each on 8 vCPUs (AMD EPYC).", "search for the lowest product with the learned potential PET-MAD and D3(BJ), 3 runs (76 to 82 atoms): 121 to 359 s each on 16 vCPUs (AMD EPYC).", "search for the step's paths with the learned potential PET-MAD and D3(BJ) (82 atoms): 3,372 s on 16 vCPUs (AMD EPYC).", "starts for a second search with the learned potential PET-MAD and D3(BJ) (82 atoms): 264 s on 8 vCPUs (AMD EPYC).", "searches for saddles and their ends with a learned potential, and not DFT (82 atoms): 67 s on one shared H100.", "first guesses at the step's saddles with the learned potential PET-MAD and D3(BJ) (82 atoms): 255 s on 16 vCPUs (AMD EPYC).", "relaxations with a learned potential, and not DFT (73 atoms): 15 s on one shared H100.", "checks of the proposed structures with the learned potential PET-MAD and D3(BJ) (82 atoms): 65 s on 8 vCPUs (AMD EPYC).", "single points of a molecule or a capped cluster in HSE06-D3(BJ), ωB97M-V, r²SCAN+rVV10, in a triple-zeta basis, in PySCF, 8 runs (3 to 23 atoms): 12 to 317 s each on 8 vCPUs (AMD EPYC, Intel Xeon).", "CCSD(T) of a molecule or a capped cluster in a triple-zeta basis, with MP2 in a quadruple-zeta one, in PySCF, 5 runs (20 to 23 atoms): 649 to 1,596 s each on 16 vCPUs (AMD EPYC, Intel Xeon).", "CCSD(T) of a molecule or a capped cluster in a triple-zeta basis, with MP2 in a quadruple-zeta one, in PySCF, 3 runs (3 to 14 atoms): 6 to 81 s each on 8 vCPUs (AMD EPYC, Intel Xeon)."]}